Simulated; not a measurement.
{"formula": "PdTe5", "space_group": "P2/m", "property": "Bader charges", "method": {"name": "r²SCAN+rVV10, with Bader's analysis of the density", "program": "our DFT code", "known_error": "In our tests on over 100 crystals, our DFT code's and VASP's mean charges of an element differed by 0.01 e in the median, and by about 0.3 e at most, in perchlorates, where our DFT code's match a calculation with all the electrons."}, "notes": ["Sites are numbered by element in the order of the structure's list, and are given only where an element's atoms differ by 0.05 e or more.", "A Bader charge is not an oxidation state: in a salt it's usually smaller, and in an alloy it also counts how the atoms share the space.", "Our own script averages the atoms' charges, and gives any maximum of the density on a bond between two like atoms of a non-metal or metalloid to those atoms.", "Electrons between the atoms, as in an electride, count as an atom's unless the density has a maximum there.", "The values leave out spin–orbit coupling."], "structure": {"cell": {"a": 5.151, "b": 4.136, "c": 8.07, "beta": 90.84}, "sites": [["Pd", "1a", 0, 0, 0], ["Te", "1f", 0, 0.5, 0.5], ["Te", "2m", 0.275, 0, 0.2877], ["Te", "2n", 0.2983, 0.5, 0.8784]], "relaxed_in": "r²SCAN+rVV10", "starting_structure": "a calculated one from the Alexandria database"}, "values": {"mean_charges_e": {"Pd": -0.15, "Te": 0.03}, "charges_of_unlike_sites_e": {"Te1": 0.04, "Te2": -0.06, "Te3": 0.12}, "mean_basin_volumes_Å3": {"Pd": 18.6, "Te": 30.7}}, "ground_state": {"method": "r²SCAN+rVV10", "program": "our DFT code", "energy_above_hull_meV_per_atom": 29, "magnetic_order": "none"}, "run_times": {"this_property": ["Our DFT code, r²SCAN+rVV10 single point with Bader charges (6 atoms, 480 k-points): 11 s on 16 vCPUs (AMD EPYC)."]}}